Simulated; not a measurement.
{"formula": "Rb3BeF5", "space_group": "I4/mcm", "property": "spin–orbit splittings at the band edges", "method": {"name": "r²SCAN with spin–orbit coupling", "program": "dft", "known_error": "In our tests on 11 semiconductors with no atom heavier than tellurium, r²SCAN's split-off energies were typically 5% under the measured ones (in Carrier and Wei, arXiv:cond-mat/0403409), while its gaps are usually too narrow, and its spin splittings have had only one test against measurement (Sakano et al., arXiv:1205.3005)."}, "notes": ["The bands, and so the gap, were made self-consistent with spin–orbit coupling, with no atom moved.", "The crystal has an inversion, which with time reversal keeps every level twofold, so no band's spins are split.", "The remaining notes are on the crystal's structure and ground state.", "The gap of a halide in r²SCAN is typically 25 to 35% too narrow, by our tests."], "values": {"r²SCAN_gap_without_the_coupling_eV": 6.96, "r²SCAN_gap_with_the_coupling_eV": 6.95, "valence_top_at": "Γ", "conduction_bottom_at": "Γ", "valence_spin_splitting_meV": 0, "valence_spin_splitting_coefficient_α_eV_Å": 0, "conduction_spin_splitting_meV": 0, "conduction_spin_splitting_coefficient_α_eV_Å": 0}, "structure": {"cell": {"a": 7.455, "c": 11.179}, "sites": [["Rb", "4a", 0, 0, 0.25], ["Rb", "8h", 0.1794, 0.6794, 0], ["Be", "4b", 0, 0.5, 0.25], ["F", "4c", 0, 0, 0], ["F", "16l", 0.1196, 0.6196, 0.3316]], "relaxed_in": "r²SCAN", "starting_structure": "a calculated one from the Alexandria database"}, "ground_state": {"method": "r²SCAN", "program": "dft", "energy_above_hull_meV_per_atom": 0, "magnetic_order": "none"}, "notes_on_the_results": {"notes": ["Without the coupling, the valence edge at Γ has three levels within 24 meV. With it, the second pair of levels there lies 10 meV lower than the first, and the third 46 meV lower. The closest fit to one threefold level has a split-off energy of 33 meV. That doesn't count as a value, since unrelated levels can fit so small an energy by chance.", "Without the coupling, the conduction edge isn't a threefold level that lies clear of the other bands, so it gets no split-off energy."]}, "run_times": {"this_property": ["r²SCAN+SOC single point with band energies (18 atoms, 3×3×3 k-mesh, with a search for the band edges over many further k-points): 9 s on 16 vCPUs (AMD EPYC)."]}}